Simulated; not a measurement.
{"material": "amorphous SiO₂/largely crystalline HfO₂ with an oxide layer of 50% Ba and 50% Rb", "family": "dipole layers between amorphous silica and largely crystalline hafnia", "design": {"dopant": "Ba", "codopant": "Rb", "share": 50}, "added_cations_1e14_per_cm2": {"Ba": 3.63, "Rb": 3.63}, "method": "Learned potentials made this structure. NEP89 quenched the two films, and PET-MAD relaxed them, and then, with every mass set to 25 u, melted the middle of the stack at 5000 K, held it at 3200 K for 4.5 ps, cooled it to 1400 K in 9 ps and then to 100 K, and relaxed it. r²SCAN at 500 eV (PAW, Γ point, dipole correction) then relaxed it for up to 12 steps, towards 0.12 eV/Å. Atoms tagged 0 stayed where the potentials put them, and those tagged 2 moved as one body. The undoped stacks' and crystalline oxides' values were calculated beforehand in the DFT code, with the same PAW files. A threshold shift is the vacuum step of a blank, which is the same stack with a layer of HfO₂, less this stack's.", "check_against_measurements": "This method missed its check: for six elements, differences between mean shifts were 0.32 V off, where 0.25 was allowed and predicting no change gives 0.44. That supports a large change's direction, and not its size. The other quantities are unchecked. No measured shift was compared for Ba. No measured shift was compared for Rb.", "limits": "There is no silicon channel, gate metal or fixed charge, and the layer was put at the interface by hand. The potentials have no explicit long-range electrostatics. PET-MAD's energies favour large dipoles more than r²SCAN's do, so it probably exaggerates differences between layers. The slab's free faces can set its gap. The melt's height is fixed by an assumed volume for each oxide, which the added thickness mostly repeats.", "note": "This is one small glass. Its step scatters from glass to glass by 0.6 to 1.2 V, depending on the layer, so only the mean of many is a prediction. A state's shares are as the DFT code divides it among the atoms, and another division would give other shares.", "zero_of_the_shifts": "The blank only adds HfO₂ to HfO₂, which should shift nothing, yet its vacuum step lies 0.26 ± 0.05 V from that of the stack with no layer, for an unknown cause. So the zero of these shifts is unsure by about that much, and those from the blank were mostly more negative than the measured ones.", "threshold_shift_of_all_cells_V": {"mean": -1.64, "standard_error": 0.106, "cells": 126, "mean_from_the_stack_with_no_layer": -1.378}, "r2SCAN": {"vacuum_step_hafnia_less_silica_eV": -0.223, "slab_gap_eV": 4.042, "highest_filled_state_shares": {"Si": 0.0, "O": 0.96, "Hf": 0.04, "Ba": 0.0, "Rb": 0.0}, "lowest_empty_state_shares": {"Si": 0.04, "O": 0.52, "Hf": 0.28, "Ba": 0.07, "Rb": 0.09}, "threshold_shift_V": -1.317, "largest_force_left_eV_per_angstrom": 0.106, "dopants": {"Ba": {"effective_coordination_number": 4.87, "oxygen_bond_angstrom": 2.667, "share_of_its_oxygens_on_Si": 0.67, "share_of_its_oxygens_on_Hf": 0.67}, "Rb": {"effective_coordination_number": 6.1, "oxygen_bond_angstrom": 2.95, "share_of_its_oxygens_on_Si": 0.83, "share_of_its_oxygens_on_Hf": 0.38}}, "Si_O_Si_bridges": 41, "oxygens_on_one_Si": 14, "O_O_bonds": 0}, "structure_from_the_learned_potentials": {"cell_angstrom": [10.5, 10.5, 30.0], "elements": "Si O Si O O O O Si Si Si O Si Si O O O O O Si O O O Si Si O O Si O O Si Si O Si O O O O O Si O O Si O O O O O Si Si O O O O Si Si O O O O O O Si Si O O O O Si O Si O O O Hf Hf O Hf Hf O Hf Hf O O O O O O O O O Hf Hf Hf O O O O O O O Hf Hf Hf Hf O O O O Hf O O O Hf O O Hf O O O O O Hf O O O O O Hf O O O O Hf O Hf Hf Hf Hf O O O O O Hf Ba O O Rb Ba Rb Ba O O Rb O Ba O Rb", "tags": "11111001000011011001110101010110000100111000010100101100000111001011101122211121121121111122211112121112121211111212221211212212111211111211122111111111111111", "positions_angstrom": [[8.15, 4.182, 10.996], [8.77, 3.62, 12.403], [1.558, 3.966, 11.7], [0.328, 10.321, 12.238], [3.576, 0.45, 14.033], [4.228, 0.771, 6.152], [3.615, 0.023, 8.506], [0.105, 5.063, 9.625], [8.544, 1.323, 6.267], [1.654, 8.799, 6.772], [7.317, 7.693, 6.249], [6.32, 3.353, 6.304], [8.098, 4.885, 13.316], [5.128, 10.143, 11.872], [10.498, 6.438, 8.693], [7.155, 0.058, 9.983], [9.11, 4.553, 9.779], [3.289, 8.769, 6.602], [4.272, 9.977, 7.121], [4.348, 8.445, 13.845], [8.264, 9.623, 12.893], [7.551, 5.543, 11.802], [1.027, 1.058, 5.983], [5.832, 3.011, 9.34], [3.034, 5.487, 8.168], [5.175, 1.756, 10.184], [7.544, 6.204, 6.891], [0.518, 7.908, 14.022], [8.376, 9.32, 8.132], [2.368, 0.665, 15.168], [6.094, 0.736, 11.064], [3.107, 3.1, 7.278], [0.102, 6.146, 7.113], [7.594, 2.522, 5.719], [7.888, 10.376, 5.852], [6.922, 1.399, 12.299], [9.104, 5.886, 6.584], [1.35, 9.315, 8.313], [0.466, 0.926, 11.107], [9.754, 0.489, 10.043], [3.987, 6.647, 10.393], [2.081, 4.222, 7.813], [1.308, 1.248, 7.588], [0.946, 4.78, 6.805], [2.177, 1.953, 5.205], [0.695, 2.52, 11.453], [8.712, 1.345, 7.912], [4.782, 9.932, 13.562], [7.343, 9.203, 6.852], [6.665, 4.953, 6.311], [1.811, 4.085, 13.246], [1.139, 9.95, 5.725], [0.928, 0.735, 14.456], [3.697, 5.249, 9.736], [8.544, 0.18, 9.036], [5.803, 9.532, 7.243], [6.145, 2.661, 7.782], [0.892, 7.412, 6.463], [7.179, 6.339, 8.47], [7.058, 4.458, 14.385], [1.051, 3.871, 9.032], [7.508, 0.415, 13.49], [2.012, 0.276, 8.7], [4.918, 3.121, 5.467], [2.93, 4.187, 10.785], [10.025, 1.533, 5.623], [1.828, 0.615, 10.235], [9.933, 6.915, 14.805], [7.149, 3.196, 10.258], [3.613, 2.255, 5.978], [5.038, 4.385, 9.433], [6.141, 10.477, 14.331], [2.169, 9.748, 22.946], [9.175, 8.077, 24.077], [0.436, 5.64, 22.468], [0.359, 6.355, 20.393], [9.203, 2.7, 21.932], [9.965, 9.811, 14.19], [9.184, 4.65, 22.974], [0.332, 6.049, 18.234], [5.728, 8.053, 20.322], [7.426, 6.832, 24.204], [5.498, 7.326, 18.404], [7.544, 1.3, 21.762], [5.673, 1.684, 23.651], [9.045, 9.967, 18.858], [8.966, 2.066, 19.862], [0.446, 8.135, 18.545], [2.226, 2.367, 19.75], [5.871, 9.918, 19.118], [3.916, 0.349, 23.484], [7.417, 0.348, 23.495], [5.672, 8.085, 24.07], [3.948, 8.926, 20.592], [3.949, 3.71, 21.456], [2.589, 2.202, 15.689], [4.116, 1.412, 17.936], [3.928, 9.271, 24.787], [8.667, 7.87, 14.937], [9.176, 1.68, 23.667], [0.522, 10.071, 17.82], [2.774, 2.787, 17.607], [4.072, 0.406, 19.634], [3.936, 5.643, 22.467], [4.183, 6.194, 20.511], [2.174, 1.684, 23.649], [7.322, 6.464, 20.605], [2.164, 7.178, 22.27], [7.787, 5.014, 19.316], [3.846, 1.172, 21.607], [0.392, 1.429, 21.745], [2.262, 10.002, 16.297], [2.174, 2.718, 21.833], [5.686, 4.657, 22.964], [9.456, 4.322, 18.442], [0.415, 0.346, 23.494], [5.666, 7.177, 22.264], [3.925, 6.83, 24.207], [6.14, 4.637, 18.479], [0.421, 9.266, 24.795], [9.981, 9.726, 16.205], [7.519, 0.443, 19.906], [7.415, 9.27, 24.795], [2.494, 6.731, 18.419], [2.185, 4.654, 22.965], [0.426, 6.826, 24.214], [7.473, 3.896, 21.175], [7.44, 5.641, 22.466], [0.379, 3.809, 21.194], [9.458, 5.645, 13.842], [0.43, 8.987, 20.96], [5.674, 9.75, 22.935], [4.349, 5.728, 18.596], [7.551, 9.069, 20.78], [0.225, 2.864, 19.215], [9.356, 8.082, 20.267], [5.653, 2.735, 21.805], [2.172, 8.08, 24.075], [8.79, 6.769, 18.585], [0.173, 6.279, 16.134], [2.261, 9.957, 19.089], [9.178, 7.174, 22.269], [9.169, 9.744, 22.949], [2.028, 8.141, 20.147], [7.529, 8.619, 16.964], [0.643, 1.625, 17.708], [0.662, 5.292, 11.128], [6.309, 2.664, 16.544], [2.714, 7.541, 15.679], [4.449, 3.477, 13.606], [0.028, 3.105, 14.817], [3.849, 4.377, 17.165], [8.614, 1.042, 14.474], [9.675, 7.874, 11.244], [5.838, 1.773, 20.024], [6.262, 7.541, 10.298], [1.35, 4.254, 18.138], [2.516, 8.516, 11.648]]}, "structure_after_r2SCAN": {"cell_angstrom": [10.5, 10.5, 30.0], "elements": "Si O Si O O O O Si Si Si O Si Si O O O O O Si O O O Si Si O O Si O O Si Si O Si O O O O O Si O O Si O O O O O Si Si O O O O Si Si O O O O O O Si Si O O O O Si O Si O O O Hf Hf O Hf Hf O Hf Hf O O O O O O O O O Hf Hf Hf O O O O O O O Hf Hf Hf Hf O O O O Hf O O O Hf O O Hf O O O O O Hf O O O O O Hf O O O O Hf O Hf Hf Hf Hf O O O O O Hf Ba O O Rb Ba Rb Ba O O Rb O Ba O Rb", "tags": "11111001000011011001110101010110000100111000010100101100000111001011101122211121121121111122211112121112121211111212221211212212111211111211122111111111111111", "positions_angstrom": [[8.168, 4.244, 10.97], [8.797, 3.716, 12.382], [1.582, 4.02, 11.685], [0.434, 10.388, 12.169], [3.659, 0.52, 13.744], [4.228, 0.771, 6.152], [3.615, 0.023, 8.506], [0.114, 5.056, 9.613], [8.544, 1.323, 6.267], [1.654, 8.799, 6.772], [7.317, 7.693, 6.249], [6.32, 3.353, 6.304], [8.235, 5.057, 13.25], [5.21, 10.14, 11.736], [10.498, 6.438, 8.693], [7.166, 0.109, 9.941], [9.137, 4.5, 9.731], [3.289, 8.769, 6.602], [4.272, 9.977, 7.121], [4.452, 8.469, 13.65], [8.368, 9.772, 12.735], [7.64, 5.657, 11.724], [1.027, 1.058, 5.983], [5.835, 3.061, 9.327], [3.034, 5.487, 8.168], [5.178, 1.799, 10.143], [7.544, 6.204, 6.891], [0.724, 8.079, 13.804], [8.376, 9.32, 8.132], [2.531, 0.872, 14.917], [6.121, 0.8, 11.011], [3.107, 3.1, 7.278], [0.102, 6.146, 7.113], [7.594, 2.522, 5.719], [7.888, 10.376, 5.852], [6.914, 1.483, 12.255], [9.104, 5.886, 6.584], [1.35, 9.315, 8.313], [0.496, 1.012, 11.061], [9.767, 0.516, 10.029], [4.003, 6.69, 10.355], [2.081, 4.222, 7.813], [1.308, 1.248, 7.588], [0.946, 4.78, 6.805], [2.177, 1.953, 5.205], [0.704, 2.596, 11.414], [8.712, 1.345, 7.912], [4.864, 9.966, 13.402], [7.343, 9.203, 6.852], [6.665, 4.953, 6.311], [1.87, 4.176, 13.216], [1.139, 9.95, 5.725], [1.045, 0.99, 14.307], [3.708, 5.285, 9.717], [8.544, 0.18, 9.036], [5.803, 9.532, 7.243], [6.145, 2.661, 7.782], [0.892, 7.412, 6.463], [7.179, 6.339, 8.47], [7.208, 4.733, 14.364], [1.061, 3.865, 9.025], [7.564, 0.484, 13.409], [2.012, 0.276, 8.7], [4.918, 3.121, 5.467], [2.946, 4.229, 10.758], [10.025, 1.533, 5.623], [1.857, 0.699, 10.204], [10.167, 7.095, 14.605], [7.124, 3.271, 10.275], [3.613, 2.255, 5.978], [5.046, 4.432, 9.396], [6.209, 10.465, 14.214], [2.625, 10.065, 22.668], [9.631, 8.394, 23.799], [0.892, 5.957, 22.19], [0.792, 6.639, 20.132], [9.656, 3.02, 21.671], [10.098, 9.975, 14.065], [9.641, 4.968, 22.696], [0.726, 6.299, 18.01], [6.144, 8.347, 20.054], [7.882, 7.149, 23.926], [5.882, 7.614, 18.116], [7.976, 1.646, 21.5], [6.13, 2.002, 23.373], [9.462, 10.224, 18.646], [9.422, 2.329, 19.614], [0.897, 8.386, 18.261], [2.692, 2.669, 19.456], [6.304, 10.205, 18.857], [4.372, 0.666, 23.206], [7.874, 0.666, 23.217], [6.129, 8.402, 23.792], [4.379, 9.236, 20.336], [4.404, 4.036, 21.17], [2.887, 2.385, 15.427], [4.528, 1.641, 17.633], [4.384, 9.588, 24.509], [8.918, 8.08, 14.747], [9.632, 1.998, 23.389], [0.888, 10.323, 17.608], [3.18, 3.022, 17.323], [4.494, 0.697, 19.364], [4.392, 5.961, 22.189], [4.662, 6.505, 20.23], [2.631, 2.002, 23.371], [7.759, 6.784, 20.331], [2.62, 7.495, 21.992], [8.203, 5.322, 19.056], [4.3, 1.5, 21.332], [0.855, 1.754, 21.467], [2.494, 10.224, 16.058], [2.641, 3.038, 21.569], [6.142, 4.974, 22.686], [9.865, 4.586, 18.222], [0.871, 0.664, 23.216], [6.122, 7.494, 21.986], [4.382, 7.147, 23.929], [6.563, 4.927, 18.228], [0.877, 9.584, 24.517], [10.266, 9.914, 16.048], [7.949, 0.74, 19.673], [7.871, 9.587, 24.517], [2.904, 6.957, 18.184], [2.641, 4.972, 22.687], [0.882, 7.143, 23.936], [7.934, 4.214, 20.888], [7.897, 5.958, 22.188], [0.842, 4.117, 20.921], [9.622, 5.816, 13.686], [0.864, 9.287, 20.659], [6.131, 10.067, 22.657], [4.774, 5.999, 18.32], [7.962, 9.38, 20.554], [0.666, 3.142, 18.976], [9.765, 8.389, 20.004], [6.104, 3.045, 21.53], [2.628, 8.397, 23.797], [9.218, 7.061, 18.332], [0.441, 6.461, 15.902], [2.686, 10.235, 18.821], [9.635, 7.491, 21.991], [9.625, 10.061, 22.671], [2.463, 8.428, 19.876], [7.808, 8.925, 16.781], [1.006, 1.884, 17.463], [0.674, 5.326, 11.1], [6.707, 2.877, 16.424], [2.915, 7.742, 15.54], [4.609, 3.731, 13.504], [0.22, 3.33, 14.959], [4.266, 4.604, 16.901], [8.632, 1.102, 14.444], [9.729, 7.953, 11.164], [6.279, 2.08, 19.737], [6.26, 7.6, 10.303], [1.733, 4.496, 17.787], [2.534, 8.566, 11.576]]}, "run_times": ["melt and quench of 2 cells with the learned potential PET-MAD, 64 runs (158 atoms): 2,030 to 7,822 s each on 4 vCPUs (AMD EPYC, Intel Xeon).", "r²SCAN relaxation, 126 runs (158 atoms): 132 to 1,208 s each on 16 vCPUs (AMD EPYC, Intel Xeon).", "HSE06 single point, 4 runs (158 atoms): 403 to 913 s each on 16 vCPUs (AMD EPYC, Intel Xeon)."]}